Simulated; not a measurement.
{"formula": "PtGe", "space_group": "P6_3/mmc", "property": "Bader charges", "method": {"name": "r²SCAN, with Bader's analysis of the density", "program": "our DFT code", "known_error": "In our tests on over 100 crystals, our DFT code's and VASP's mean charges of an element differed by 0.01 e in the median, and by about 0.3 e at most, in perchlorates, where our DFT code's match a calculation with all the electrons."}, "notes": ["A Bader charge is not an oxidation state: in a salt it's usually smaller, and in an alloy it also counts how the atoms share the space.", "Our own script averages the atoms' charges, and gives any maximum of the density on a bond between two like atoms of a non-metal or metalloid to those atoms.", "Electrons between the atoms, as in an electride, count as an atom's unless the density has a maximum there.", "The values leave out spin–orbit coupling."], "structure": {"cell": {"a": 3.835, "c": 5.379}, "sites": [["Pt", "2a", 0, 0, 0], ["Ge", "2c", "1/3", "2/3", 0.25]], "relaxed_in": "r²SCAN", "starting_structure": "a calculated one from the Alexandria database"}, "values": {"mean_charges_e": {"Pt": -0.65, "Ge": 0.65}, "mean_basin_volumes_Å3": {"Pt": 19.9, "Ge": 14.4}}, "ground_state": {"method": "r²SCAN", "program": "our DFT code", "energy_above_hull_meV_per_atom": 33, "magnetic_order": "none"}, "notes_on_the_results": {"notes": ["The remaining notes are on the crystal's structure and ground state.", "The crystal lies 33 meV per atom above another structure of this formula, a measured one (COD 2107071) in space group Pnma."]}, "run_times": {"this_property": ["Our DFT code, r²SCAN single point with Bader charges (4 atoms, 3,757 k-points): 15 s on 4 vCPUs (AMD EPYC)."]}}